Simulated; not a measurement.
{"material": "PdSe₂ on ZrS₂", "family": "stacked monolayers of transition-metal dichalcogenides", "design": {"first": "ZrS2", "second": "PdSe2"}, "what": "The band offsets of one monolayer on another. The barrier for an electron is the second sheet's conduction edge less the first's, and for a hole the first's valence edge less the second's. Where a sheet's two faces are of different elements, the one named last faces the other sheet. A polar sheet's free structure may be given either way up. No sheet's stability was tested. Structures are Cartesian, in Å.", "method": "Each free sheet is relaxed in r²SCAN+rVV10 within its structure type, after a rough relaxation in PBEsol. Its band edges against the vacuum are HSE06's, with r²SCAN's shift by spin–orbit coupling. A slightly strained common cell, relaxed in r²SCAN+rVV10, adds the dipole that joining makes. It stands for a twisted or incommensurate stack, on which the spacing and binding depend. The sheets' mixing of states and screening of each other are left out, as are excitons, and an alloy is one ordered cell. All is in VASP, without spin polarisation.", "check_against_measurements": {"summary": "Five measured barriers for electrons, all between dichalcogenides of Mo, W or Pt, were missed by 0.07 eV on average, and the difference between two that share a sheet by 0.13 eV, against 0.29 for predicting no change. Three are differences of excitons' energies that neglect their binding, so are probably too small (Baranowski 2017, Catanzaro 2023, Zhao 2024), one is converted from a valence offset (Li 2021, with Goryca 2019's gaps), and the only one from tunnelling spectra was missed by 0.26 eV (Zhang 2025). No polar sheet, no sheet of Zr, Hf or Pd, and no gap or binding energy was checked.", "properties": {"barrier for electrons": {"bar": "missed, with only five measured junctions and four independent changes, where it asks for six of each (their error in a change was 0.13 eV, against 0.29 for predicting none)", "least_change_taken_as_resolved": "0.3 eV"}}, "failed": {"barrier for holes": "an error in a change of 1.12 eV, against a bar of 0.35 and 1.07 for predicting no change, mostly through three doubtful measurements among nine"}}, "first": {"name": "ZrS2", "formula": "ZrS2", "structure_type": "octahedra, like CdI₂", "edges_against_the_facing_vacuum_eV": {"r2SCAN": {"valence": -6.782, "conduction": -5.244}, "HSE06": {"valence": -7.099, "conduction": -5.074}, "HSE06_with_spin_orbit_shift": {"valence": -7.056, "conduction": -5.076}}, "edges_in_this_cell's_zone": ["Γ", "M"], "gap_eV": 1.981, "least_direct_gap_eV": 2.562, "vacuum_rise_from_far_to_facing_side_eV": -0.0, "before_relaxing": {"symbols": ["S", "Zr", "S"], "cell": [[3.6751, 0.0, 0.0], [-1.83755, 3.18273, 0.0], [0.0, 0.0, 16.900193]], "positions": [[-0.0, 2.12182, 7.0], [0.0, 0.0, 8.450097], [1.83755, 1.06091, 9.900193]]}, "relaxed": {"symbols": ["S", "Zr", "S"], "cell": [[3.678316, 0.0, 0.0], [-1.839158, 3.185515, 0.0], [0.0, 0.0, 16.88292]], "positions": [[-0.0, 2.123677, 7.0], [-0.0, 0.0, 8.44146], [1.839158, 1.061838, 9.88292]]}}, "second": {"name": "PdSe2", "formula": "PdSe2", "structure_type": "pentagons, like PdSe₂", "edges_against_the_facing_vacuum_eV": {"r2SCAN": {"valence": -5.602, "conduction": -3.962}, "HSE06": {"valence": -6.01, "conduction": -3.734}, "HSE06_with_spin_orbit_shift": {"valence": -6.001, "conduction": -3.749}}, "edges_in_this_cell's_zone": ["0.42 Å⁻¹ from Γ", "0.58 Å⁻¹ from Γ"], "gap_eV": 2.252, "least_direct_gap_eV": 2.351, "vacuum_rise_from_far_to_facing_side_eV": 0.0, "before_relaxing": {"symbols": ["Pd", "Pd", "Se", "Se", "Se", "Se"], "cell": [[5.7498, 0.0, 0.0], [0.0, 5.8793, 0.0], [0.0, 0.0, 15.3986]], "positions": [[0.0, 0.0, 7.6993], [2.8749, 2.93965, 7.6993], [2.242422, -0.67612, 7.0], [-2.242422, 0.67612, 8.3986], [0.632478, 2.26353, 7.0], [-0.632478, -2.26353, 8.3986]]}, "relaxed": {"symbols": ["Pd", "Pd", "Se", "Se", "Se", "Se"], "cell": [[5.646176, 0.0, 0.0], [0.0, 5.847984, 0.0], [0.0, 0.0, 15.520992]], "positions": [[0.0, 0.0, 7.760496], [2.823088, 2.923992, 7.760496], [2.21653, 5.15414, 7.0], [3.429645, 0.693845, 8.520992], [0.606557, 2.230148, 7.0], [5.039618, 3.617837, 8.520992]]}}, "alignment": "type II, with electrons in ZrS₂ and holes in PdSe₂, 1.07 eV apart", "barriers_from_first_into_second_eV": {"electron": 1.181, "hole": -0.909}, "stack": {"principal_strains": [[0.0081, -0.0106], [0.0109, -0.0079]], "spacing_A": 3.212, "rigid_binding_meV_per_A2": 14.11, "rise_of_second_sheet_by_the_dipole_eV": -0.146, "before_relaxing": {"symbols": ["S", "Zr", "S", "S", "Zr", "S", "S", "Zr", "S", "S", "Zr", "S", "S", "Zr", "S", "S", "Zr", "S", "S", "Zr", "S", "S", "Zr", "S", "S", "Zr", "S", "S", "Zr", "S", "S", "Zr", "S", "S", "Zr", "S", "S", "Zr", "S", "S", "Zr", "S", "S", "Zr", "S", "S", "Zr", "S", "S", "Zr", "S", "Pd", "Pd", "Se", "Se", "Se", "Se", "Pd", "Pd", "Se", "Se", "Se", "Se", "Pd", "Pd", "Se", "Se", "Se", "Se", "Pd", "Pd", "Se", "Se", "Se", "Se", "Pd", "Pd", "Se", "Se", "Se", "Se", "Pd", "Pd", "Se", "Se", "Se", "Se"], "cell": [[13.125644, 0.0, 0.0], [-5.616948, 15.137418, 0.0], [0.0, 0.0, 21.742912]], "positions": [[9.081981, 1.187248, 7.0], [10.590225, 2.671309, 8.44146], [8.568394, 3.264934, 9.88292], [7.541217, 7.420303, 7.0], [9.049461, 8.904363, 8.44146], [7.02763, 9.497988, 9.88292], [6.546562, 3.858557, 7.0], [8.054805, 5.342618, 8.44146], [6.032974, 5.936243, 9.88292], [5.551906, 0.296812, 7.0], [7.06015, 1.780873, 8.44146], [5.038319, 2.374497, 9.88292], [5.005798, 10.091612, 7.0], [6.514041, 11.575673, 8.44146], [4.49221, 12.169297, 9.88292], [4.011142, 6.529866, 7.0], [5.519386, 8.013927, 8.44146], [3.497555, 8.607552, 9.88292], [3.016487, 2.968121, 7.0], [4.52473, 4.452182, 8.44146], [2.502899, 5.045806, 9.88292], [-3.595116, 14.543793, 7.0], [3.530075, 0.890436, 8.44146], [1.508244, 1.484061, 9.88292], [2.470378, 12.762921, 7.0], [3.978622, 14.246982, 8.44146], [1.956791, 14.840606, 9.88292], [1.475723, 9.201175, 7.0], [2.983966, 10.685236, 8.44146], [0.962135, 11.278861, 9.88292], [0.481067, 5.63943, 7.0], [1.989311, 7.123491, 8.44146], [-0.03252, 7.717115, 9.88292], [-0.513588, 2.077685, 7.0], [0.994655, 3.561745, 8.44146], [-1.027176, 4.15537, 9.88292], [6.000453, 13.653357, 7.0], [0.0, 0.0, 8.44146], [11.103813, 0.593624, 9.88292], [-1.059697, 11.872484, 7.0], [0.448547, 13.356545, 8.44146], [-1.573284, 13.95017, 9.88292], [-2.054352, 8.310739, 7.0], [-0.546109, 9.7948, 8.44146], [-2.56794, 10.388424, 9.88292], [10.076637, 4.748994, 7.0], [-1.540764, 6.233054, 8.44146], [9.563049, 6.826679, 9.88292], [8.535873, 10.982048, 7.0], [-3.081528, 12.466109, 8.44146], [8.022285, 13.059733, 9.88292], [0.004425, 12.784515, 13.982416], [1.408662, 9.00016, 13.982416], [3.703053, 8.580104, 14.742912], [-0.885728, 9.420217, 13.22192], [1.761053, 11.280337, 14.742912], [1.056272, 6.719984, 13.22192], [5.315798, 10.261612, 13.982416], [6.720035, 6.477257, 13.982416], [9.014426, 6.057201, 14.742912], [4.425645, 6.897314, 13.22192], [7.072426, 8.757434, 14.742912], [6.367645, 4.197081, 13.22192], [-2.498474, 7.738709, 13.982416], [-1.094237, 3.954354, 13.982416], [1.200154, 3.534298, 14.742912], [9.737018, 4.374411, 13.22192], [-0.741846, 6.234531, 14.742912], [11.679017, 1.674178, 13.22192], [2.812899, 5.215806, 13.982416], [4.217136, 1.431451, 13.982416], [6.511527, 1.011395, 14.742912], [1.922746, 1.851508, 13.22192], [4.569527, 3.711628, 14.742912], [-1.752202, 14.288693, 13.22192], [8.124272, 2.692903, 13.982416], [3.911561, 14.045966, 13.982416], [6.205952, 13.62591, 14.742912], [1.617171, 14.466023, 13.22192], [9.8809, 1.188725, 14.742912], [3.559171, 11.76579, 13.22192], [0.31, 0.17, 13.982416], [-3.902711, 11.523063, 13.982416], [-1.608319, 11.103007, 14.742912], [6.928544, 11.94312, 13.22192], [-3.550319, 13.80324, 14.742912], [8.870544, 9.242887, 13.22192]]}, "relaxed": {"symbols": ["S", "Zr", "S", "S", "Zr", "S", "S", "Zr", "S", "S", "Zr", "S", "S", "Zr", "S", "S", "Zr", "S", "S", "Zr", "S", "S", "Zr", "S", "S", "Zr", "S", "S", "Zr", "S", "S", "Zr", "S", "S", "Zr", "S", "S", "Zr", "S", "S", "Zr", "S", "S", "Zr", "S", "S", "Zr", "S", "S", "Zr", "S", "Pd", "Pd", "Se", "Se", "Se", "Se", "Pd", "Pd", "Se", "Se", "Se", "Se", "Pd", "Pd", "Se", "Se", "Se", "Se", "Pd", "Pd", "Se", "Se", "Se", "Se", "Pd", "Pd", "Se", "Se", "Se", "Se", "Pd", "Pd", "Se", "Se", "Se", "Se"], "cell": [[13.125644, 0.0, 0.0], [-5.616948, 15.137418, 0.0], [0.0, 0.0, 21.634726]], "positions": [[9.088077, 1.184996, 7.004215], [10.589173, 2.66972, 8.44798], [8.561467, 3.268545, 9.89911], [7.546442, 7.413801, 7.008533], [9.049415, 8.904927, 8.452294], [7.017546, 9.507377, 9.900129], [6.549794, 3.853086, 7.007488], [8.055726, 5.342869, 8.451996], [6.030575, 5.946077, 9.897157], [5.557617, 0.292669, 7.002324], [7.056167, 1.779447, 8.44707], [5.031754, 2.379475, 9.905525], [5.010285, 10.085, 7.006315], [6.517147, 11.577722, 8.446362], [4.495086, 12.17976, 9.891287], [4.013954, 6.52277, 7.007656], [5.517901, 8.018104, 8.451141], [3.49103, 8.6163, 9.901255], [3.022498, 2.962584, 7.007699], [4.523714, 4.450169, 8.45414], [2.498836, 5.052677, 9.906952], [-3.591514, 14.531901, 7.000569], [3.528872, 0.888941, 8.442451], [1.504456, 1.484713, 9.875829], [2.478436, 12.748245, 7.000831], [3.979123, 14.24674, 8.445299], [1.954397, 14.847745, 9.872436], [1.478464, 9.193986, 7.007294], [2.981977, 10.686768, 8.448291], [0.960675, 11.286879, 9.907857], [0.485784, 5.631288, 7.009403], [1.990279, 7.125172, 8.450881], [-0.04131, 7.727663, 9.891313], [-0.509842, 2.075017, 7.006698], [0.992719, 3.562285, 8.449537], [-1.029715, 4.161759, 9.909367], [6.007338, 13.642165, 7.0], [-0.003458, -0.004762, 8.44695], [11.09765, 0.593699, 9.884388], [-1.052869, 11.860612, 7.003375], [0.451392, 13.355269, 8.443964], [-1.572751, 13.954788, 9.871542], [-2.051293, 8.304068, 7.010129], [-0.54682, 9.801193, 8.4508], [-2.575801, 10.397406, 9.901879], [10.081752, 4.742058, 7.008671], [-1.542251, 6.233162, 8.455257], [9.558765, 6.832319, 9.907008], [8.540554, 10.971393, 7.004577], [-3.081883, 12.468133, 8.446129], [8.02446, 13.070421, 9.895165], [0.002332, 12.777888, 13.852303], [1.409323, 9.000074, 13.84728], [3.697388, 8.585347, 14.610434], [-0.878761, 9.415639, 13.098097], [1.759158, 11.284951, 14.629202], [1.054686, 6.706321, 13.102338], [5.316268, 10.257171, 13.846591], [6.725017, 6.47759, 13.848633], [9.010869, 6.065837, 14.615599], [4.43185, 6.89061, 13.101373], [7.076226, 8.764688, 14.618381], [6.366553, 4.185845, 13.095172], [-2.496757, 7.73816, 13.846429], [-1.089913, 3.959271, 13.850907], [1.193241, 3.54962, 14.629993], [9.744373, 4.375008, 13.10246], [-0.741253, 6.244097, 14.620694], [11.680393, 1.672731, 13.10945], [2.815084, 5.21147, 13.850786], [4.220225, 1.435219, 13.84976], [6.505146, 1.025455, 14.625326], [1.929129, 1.856488, 13.124938], [4.573811, 3.719, 14.618608], [-1.764825, 14.279689, 13.121644], [8.127638, 2.689111, 13.848102], [3.916619, 14.046439, 13.848259], [6.200881, 13.632016, 14.612385], [1.618839, 14.45939, 13.131005], [9.883483, 1.195139, 14.621415], [3.545395, 11.752489, 13.099061], [0.310204, 0.167949, 13.850735], [-3.901078, 11.525337, 13.847357], [-1.615157, 11.107196, 14.611258], [6.930542, 11.934352, 13.105302], [-3.558008, 13.808473, 14.634726], [8.870453, 9.235097, 13.095998]]}}, "run_times": ["r²SCAN+rVV10 relaxation of a free sheet in VASP, on 9×9 k-points (3 atoms): 298 s on 16 vCPUs (Intel Xeon).", "r²SCAN and HSE06 bands of a free sheet in VASP, on 12×12 k-points (3 atoms): 104 s on 16 vCPUs (Intel Xeon).", "r²SCAN bands of a free sheet with spin–orbit coupling in VASP, on 24×24 k-points (3 atoms): 201 s on 16 vCPUs (AMD EPYC).", "r²SCAN+rVV10 relaxation of a free sheet in VASP, on 6×6 k-points (6 atoms): 1,271 s on 16 vCPUs (Intel Xeon).", "r²SCAN and HSE06 bands of a free sheet in VASP, on 8×8 k-points (6 atoms): 266 s on 16 vCPUs (AMD EPYC).", "r²SCAN bands of a free sheet with spin–orbit coupling in VASP, on 16×16 k-points (6 atoms): 505 s on 16 vCPUs (AMD EPYC).", "r²SCAN+rVV10 search for the stack's spacing in VASP, on 2×2 k-points (87 atoms): 4,949 s on 60 vCPUs (AMD EPYC).", "r²SCAN+rVV10 relaxation of the stack in VASP, on 2×2 k-points (87 atoms): 2,235 s on 60 vCPUs (AMD EPYC).", "r²SCAN+rVV10 energy and dipole of the stack in VASP, on 2×2 k-points (87 atoms): 655 s on 60 vCPUs (Intel Xeon).", "r²SCAN+rVV10 energy and dipole of the stack's lower sheet in VASP, on 2×2 k-points (51 atoms): 500 s on 60 vCPUs (Intel Xeon).", "r²SCAN+rVV10 energy and dipole of the stack's upper sheet in VASP, on 2×2 k-points (36 atoms): 663 s on 60 vCPUs (AMD EPYC)."]}